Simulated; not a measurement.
{"formula": "Sr2NiReO6", "space_group": "I4/m", "property": "optical response and colour of a metal", "method": {"name": "r²SCAN+U (U = 2.4 eV on Ni)", "program": "dft", "known_error": "In our tests on 21 metals, its reflectance near 633 nm missed the measured one by 4 percentage points in the median, but by 19 to 28 in copper, TiN and AuAl₂, and in an earlier test by 38 in VN."}, "notes": ["The spectrum is that of independent particles, without local fields or spin–orbit coupling. The free electrons' damping isn't calculated, but taken as 0.1 eV. The transitions between bands are smeared by 0.1 eV, and their lifetimes, which would smooth peaks and dips, are left out.", "A reflectance is a flat surface's at normal incidence, and the colour is that of its mirror reflection in daylight. They and ε are means over polarisations. The film is free-standing and has that mean ε, and the sunlight is AM1.5G. The sphere is far smaller than the wavelength, and a value for a range is a mean over photon energy.", "These are the figures of the magnetic order that is given, and can change much with that order. The plasma energy and colour can be far off if the moments are false.", "The lowest plasmon is taken as the first energy at which ε₁ rises through zero with an ε₂ under 2, or under 5 if that zero is sharp. The strongest peak of energy loss can lie far higher.", "The remaining notes are on the crystal's structure and ground state.", "The magnetic orders were compared without spin–orbit coupling, which is strong on Re, and can change which is lowest.", "r²SCAN+U can choose the wrong magnetic order, or give one to a crystal that really has none."], "caution": "The crystal's structure or ground state is in some doubt; see the notes after the results.", "values": {"unscreened_plasma_energy_of_free_electrons_eV": 1.43, "least_unscreened_plasma_energy_over_polarisations_eV": 1.24, "polarisation_of_plasmon_and_onset": "along c", "lowest_plasmon_eV": 0.9, "interband_onset_eV": null, "width_of_clear_window_above_plasmon_eV": 2.39, "reflectance_percent": {"450 nm": 19, "550 nm": 18, "633 nm": 16, "650 nm": 15}, "permittivity_at_633_nm": {"ε1": 5.4, "ε2": 0.03}, "interband_ε2": {"0.5 eV": 1.6, "0.75 eV": 0.32, "1 eV": 0.05, "1.25 eV": 0.0, "1.5 eV": 0.0, "2 eV": 0.01, "3 eV": 0.79, "5 eV": 3.2}, "colour_CIELAB": {"L*": 49, "a*": -2, "b*": -4, "C*": 4}, "sunlight_absorbed_by_an_opaque_piece_percent": 82, "daylight_through_a_10_nm_film_percent": 90, "width_of_hyperbolic_range_eV": 0.12, "absorption_of_a_small_sphere_in_water_um2_per_um3": {"400 to 700 nm": 1.2, "700 to 1350 nm": 0.38}, "mean_interband_ε2_from_800_to_2500_nm": 0.24}, "structure": {"cell": {"a": 5.515, "c": 8.012}, "sites": [["Sr", "4d", 0, 0.5, 0.25], ["Ni", "2a", 0, 0, 0], ["Re", "2b", 0, 0, 0.5], ["O", "4e", 0, 0, 0.2577], ["O", "8h", 0.2228, 0.2953, 0]], "relaxed_in": "r²SCAN+U (U = 2.4 eV on Ni)", "starting_structure": "a measured one from the Crystallography Open Database"}, "ground_state": {"method": "r²SCAN+U", "program": "dft", "energy_above_hull_meV_per_atom": 8, "magnetic_order": "ferromagnetic", "kind_of_order_is_decided_in_this_method": false}, "notes_on_the_results": {"notes": ["The free electrons' plasma energy is 1.43 eV (1.2 across c and 1.7 along c). The plasmon is given for light polarised along c, where the crystal conducts best. With the transitions between bands, the lowest plasmon lies at 0.90 eV, where that polarisation's ε₁ rises through zero and ε₂, with the free electrons' part, is 0.53. By axis, the lowest plasmons are: 0.67 eV across c and 0.90 eV along c.", "Up to 8 eV, the mean ε₂ of the transitions between bands has a local peak of 8.8 at 4.0 eV. For light polarised along c, the ε₂ of the transitions between bands is already over 1 at 0.3 eV, the lowest energy that is looked at, so no onset is given. But it falls under 1 higher up. Counting only energies below 5 eV, it stays there longest from 0.58 eV, and that stretch ends at 3.29 eV. It stays under 1 from the plasmon up to 3.29 eV, which is a clear window of 2.39 eV.", "At 633 nm, depending on the polarisation, it reflects 17% across c and 13% along c, a contrast of 4 points.", "Between 0.5 and 5 eV, a small sphere of it in water absorbs with its most prominent peak at 4.72 eV, where its cross-section for each volume is 62 μm² per μm³ and ε is 0.30 + 4.7i for the polarisation that absorbs most. The sphere's plasmon needs ε₁ near −3.5 and a small ε₂.", "From 0.73 eV to 0.85 eV the crystal is hyperbolic: ε₁ is negative for one polarisation and positive for another, and in both larger in size than ε₂. The loss matters least at 0.77 eV, where ε is 1.4 + 0.60i across c and −2.0 + 0.95i along c. Its lower end is set by the positive ε₁, and just beyond it ε is 0.77 + 0.78i across c. Its upper end is set by the negative ε₁, and just beyond it ε is −0.55 + 0.64i along c.", "The remaining notes are on the crystal's structure and ground state.", "The lowest calculated mixture of competing phases rests on the fitted energy of Ni, with which that metal's compounds are usually off by 0.1 eV for each of its atoms, and seldom by over 0.3. Alloys and other metal-rich compounds of Ni are left out in r²SCAN+U, and one of them might lower the mixture.", "The magnetic order is undecided, since the lowest states are too close to rank with confidence.", "The Re ions lie on a symmetry axis and, by a rough count from the net moment, may have their d level partly filled. Uniform strains that split it led to no clearly lower state, but no run started from a Jahn–Teller distortion that alternates from ion to ion. So r²SCAN+U could have missed a gap that needs such a distortion, or an order of the orbitals or charges.", "The crystal comes out as a metal with its U, which suits insulators: a U favours moments, and an order of charges or orbitals that would open a gap can be missed."]}, "run_times": {"this_property": ["r²SCAN+U single point with independent-particle optics (10 atoms, 1,024 k-points, 60 empty bands, spin-polarised): 37 min on 16 vCPUs (AMD EPYC)."]}}